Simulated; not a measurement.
{"formula": "CaLuAuTe3", "space_group": "P2_1/m", "property": "electric field gradients and quadrupole couplings", "method": {"name": "r²SCAN+rVV10", "program": "dft", "known_error": "These runs use's own PAW data, which differ from the ground state's."}, "notes": ["The gradients are for atoms at rest. Vzz is the tensor's principal value of largest size. A coupling is the size of eQVzz/h, for the isotope's tabulated quadrupole moment Q (Stone, IAEA, INDC(NDS)-0833, 2021). A site's number counts its element's sites in the structure's order.", "Spin–orbit coupling is left out, which can move the gradients at and beside Lu, Au and Te. In our tests it moved some heavy elements' by next to nothing, and Bi's in Bi₂Se₃ by over half.", "The remaining notes are on the crystal's structure and ground state.", "Without spin–orbit coupling, a narrow gap in r²SCAN+rVV10 of a compound of Sb, Te, Hg or Tl can be too wide as well as too narrow."], "caution": "Some of these results are doubtful; see the notes after them.", "structure": {"cell": {"a": 8.249, "b": 4.216, "c": 10.079, "beta": 103.34}, "sites": [["Ca", "2e", 0.2105, 0.25, 0.2812], ["Lu", "2e", 0.681, 0.25, 0.1735], ["Au", "2e", 0.0921, 0.25, 0.5865], ["Te", "2e", 0.0704, 0.25, 0.855], ["Te", "2e", 0.5855, 0.25, 0.8589], ["Te", "2e", 0.7071, 0.25, 0.4741]], "relaxed_in": "r²SCAN+rVV10", "starting_structure": "a calculated one from the Open Quantum Materials Database"}, "values": {"sites": {"Ca": {"Vzz_1e21_V_per_m2": -1.17, "asymmetry": 0.72, "isotope": "43Ca", "quadrupole_coupling_size_MHz": 1.15, "highest_NQR_line_MHz": 0.234}, "Lu": {"Vzz_1e21_V_per_m2": 4.02, "asymmetry": 0.93, "isotope": "175Lu", "quadrupole_coupling_size_MHz": 339, "highest_NQR_line_MHz": 66.0}, "Au": {"Vzz_1e21_V_per_m2": 11.1, "asymmetry": 0.58, "Vzz_axis": "at 80° to its shortest bond (to Te)", "isotope": "197Au", "quadrupole_coupling_size_MHz": 147, "highest_NQR_line_MHz": 77.7}, "Te1": {"Vzz_1e21_V_per_m2": 27.6, "asymmetry": 0.17}, "Te2": {"Vzz_1e21_V_per_m2": -2.14, "asymmetry": 0.59}, "Te3": {"Vzz_1e21_V_per_m2": 32.1, "asymmetry": 0.81}}}, "ground_state": {"method": "r²SCAN+rVV10", "program": "dft", "energy_above_hull_meV_per_atom": 34, "magnetic_order": "none"}, "notes_on_the_results": {"notes": ["By Löwdin's projections in the DFT code, Au's d orbitals hold 9.76 electrons, and dxy + dx²−y² − (dxz + dyz)/2 − dz² is −0.01, with z along the axis of Vzz. These counts move charge from anions to cations, so they compare only between sites with like neighbours, and to about 0.03 electron. A positive imbalance makes Vzz more positive, but uneven p orbitals, which aren't counted, often outweigh it.", "The gradient at Au is less sure than the known error says. Those of linear gold(I) were 11 to 38% too small, and those of square-planar gold(III) up to 1.9 mm/s off, most of all where the measured one is near zero.", "Where the asymmetry is near 1, Vzz's sign and axis say little."]}, "run_times": {"this_property": ["r²SCAN+rVV10 single point with electric field gradients (12 atoms, 120 k-points): 1.8 min on 4 vCPUs (Intel Xeon).", "r²SCAN+rVV10 single point (12 atoms, 120 k-points): 9 s on 16 vCPUs (AMD EPYC).", "Together these used 9.5 vCPU-minutes."]}}